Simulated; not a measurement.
{"fragment": "Rh(cod)", "formula": "RhC8H12", "abbreviations": {"cod": "1,5-cyclooctadiene, C8H12"}, "face": "Rh(211)", "about": "Part of a network of reactions for the thermal atomic layer deposition of Rh on itself. The slab was cut from the crystal at rev-vdW-DF2's lattice (a = 3.811 Å), and is 8.4 Å thick, with its lowest 50% of atoms held. It has (111) terraces three atoms wide, between (100) steps. In rev-vdW-DF2's tests of this slab with Cl, CO and an adatom, a finer k-mesh than the energies' moved an energy of adsorption by up to 0.02 eV (1.3%), a wider cell (where the site was the same) by 0.006 eV (0.4%), and more held layers by 0.03 eV (1.7%), where the percentages are of those energies' mean size. The clean slab has no moment in rev-vdW-DF2, but r²SCAN+rVV10 has a magnetic state that is 2 meV an atom lower, which isn't used.", "method": "Plane-wave PAW DFT. rev-vdW-DF2 made the structures and vibrations, from starts that learned potentials proposed, and r²SCAN+rVV10, optB88-vdW and RPBE are single points on those structures. optB88-vdW is close kin to rev-vdW-DF2, so their agreement shows little, and RPBE has no dispersion, so it binds large fragments too weakly. A star marks what is adsorbed. Each fragment is alone in its cell on a clean face, where a film that grows is crowded and rough. Energies are electronic, with no zero-point energy unless they say so. The slab is Rh72, with its lowest 36 atoms held, in a cell of 1.07 nm² by 25 Å, with a dipole correction. Its k-mesh is 2×2 shifted for structures and 3×3 for energies, which are extrapolated from a Gaussian smearing of 0.2 eV. Each energy had a search for lower electronic states. rev-vdW-DF2's also tested for a magnet, and the other methods have spin only where it found one. Free molecules and solids were relaxed in rev-vdW-DF2 too, in cells and meshes of their own, and each method has one cutoff for them and the slab. Atoms count as bonded within 1.22 times the sum of their covalent radii plus 0.1 Å, and hollows of different stacking aren't told apart. Wavenumbers are with the slab held still, so by the reduced mass the stretch of a bond to one of its atoms is too low, by up to about half where that atom is much the lighter.", "search": "The learned potential PET-MAD relaxed 112 starts, which were made by docking it at random sites. It then tried 96 changes to the lowest. Another learned potential relaxed 144 more starts. DFT relaxed 5 of the proposed structures.", "known_errors": ["Against 9 binding energies of H, O and small molecules on Ru, Rh and Ir, derived from measurements, the mean absolute error was 0.33 eV (29% of the mean size) in rev-vdW-DF2, 0.49 (43%) in r²SCAN+rVV10, 0.33 (29%) in optB88-vdW and 0.29 (25%) in RPBE. In rev-vdW-DF2, all of them were too strong. RPBE's error is mostly that of NH₃ and two alkanes, which it binds too weakly or not at all. In rev-vdW-DF2, 7 differences between them of over 0.2 eV (0.61 on average) were 25% off, and 100% had the right sign. So rev-vdW-DF2 missed our pass mark (0.2 eV and 25%, with differences under 50% off and 85% right in sign). Trends between faces are barely tested. No measured case had a halogen, a precursor or a large ligand, or was on Mo or a compound.", "In all 26 whole reactions that were checked against tabulated enthalpies (of metal halides, carbonyls and RuO₄), all four methods put the way from the gaseous precursor to the film too far uphill, by a mean 1.6 to 1.9 eV a molecule (47% to 57% of the mean size). Their spread doesn't show this error, and how it's shared among the steps is unknown.", "A random 75 early fragments were searched again, about three times as hard and from another seed. In rev-vdW-DF2 that found a state over 0.1 eV lower (3% of a mean formation energy) in 6 of them, by at most 0.8 eV. The larger ones among them had had about 50 to 65 starts on PET-MAD, where later ones have 112."], "first_starts_that_became_something_else_on_PET-MAD": {"Rh(cyclo[CCH2CH2CHCHCH2CH2CH])* + H*": 5, "Rh([CH]1[CH2][CH2][CH]2[CH][CH2][CH2][CH]12)*": 4, "RhH(cyclo[CH2CH2CHCHCH2CHCHCH])*": 4, "Rh(cyclo[CH2CH2CHCHCHCHCHCH])* + 2 H*": 1, "others": 1}, "formation_energy_eV": {"reaction": "Rh(solid) + 8 CH4(g) → Rh(cod)* + 10 H2(g)", "rev-vdW-DF2": 5.67, "r²SCAN+rVV10": 6.27, "optB88-vdW": 5.63, "RPBE": 8.41, "range": "2.78 eV, 43% of their mean size (0.64 eV without RPBE)", "signs": "agree"}, "in_rev-vdW-DF2": {"bonded": "Rh to 5 Rh", "bonds_to_the_slab_Å": {"Rh1–Rh(s)": [2.61, 2.61, 2.71, 2.72, 2.74]}, "own_bonds_Å": {"Rh1–C2": 2.16, "Rh1–C4": 2.19, "C2–C4": 1.41, "C4–C6": 1.52, "C6–C9": 1.54, "Rh1–C12": 2.19, "C9–C12": 1.51, "Rh1–C14": 2.18, "C12–C14": 1.41, "C14–C16": 1.52, "C2–C19": 1.51, "C16–C19": 1.54}, "bader_charge_e": 0.16, "bader_charges_e": {"Rh1": 0.22, "C2": -0.08, "C4": -0.1, "C6": 0.06, "C9": 0.05, "C12": -0.1, "C14": -0.08, "C16": 0.05, "C19": 0.05}, "work_function_eV": {"clean": 5.15, "with_it": 4.22}, "d_band_centre_of_the_bonded_atoms_when_clean_eV": -1.76, "largest_move_of_a_slab_atom_Å": 0.04, "wavenumbers_cm-1": "39 46 52 104 110 117 172 174 242 249 298 316 343 404 444 476 523 657 665 753 761 793 813 820 844 863 926 946 959 968 991 1047 1070 1138 1151 1162 1189 1210 1217 1276 1282 1308 1315 1330 1339 1399 1411 1432 1438 1448 1458 2817 2878 2879 2891 2905 2936 2937 2944 2949 2958 2980 2987", "poses_and_their_eV_above_it_on_the_structures_mesh": [["Rh to 5 Rh", 0.0], ["Rh to 5 Rh; C to 1 Rh (×2); H to 1 Rh", 0.26]], "structure_Å": "Rh1 0.00 0.00 0.86; C2 -0.71 1.53 2.21; H3 -1.20 2.31 1.61; C4 -1.46 0.36 2.46; H5 -2.49 0.37 2.04; C6 -1.26 -0.56 3.65; H7 -2.23 -0.99 3.94; H8 -0.92 0.04 4.51; C9 -0.27 -1.71 3.37; H10 -0.83 -2.57 2.97; H11 0.19 -2.06 4.32; C12 0.81 -1.35 2.38; H13 1.30 -2.22 1.90; C14 1.55 -0.15 2.38; H15 2.50 -0.17 1.82; C16 1.44 0.93 3.44; H17 2.43 1.38 3.60; H18 1.16 0.47 4.40; C19 0.44 2.03 3.05; H20 0.97 2.80 2.46; H21 0.06 2.55 3.96; Rh(s) -1.02 0.88 -1.38; Rh(s) 1.08 -0.83 -1.37; Rh(s) 1.41 1.71 -0.68; Rh(s) -0.36 -2.59 0.02; Rh(s) -2.44 -0.87 0.03"}, "run_times": ["a search for a fragment's poses with the learned potential PET-MAD (93 atoms): 1,453 s on 16 vCPUs (Intel Xeon).", "relaxations with a learned potential, and not DFT (93 atoms): 36 s on one shared H100.", "rev-vdW-DF2 relaxation of a slab, 6 runs (72 to 93 atoms): 34 to 1,264 s each on 16 vCPUs (AMD EPYC, Intel Xeon).", "rev-vdW-DF2 single point on a slab, with a search for lower electronic states, 3 runs (72 to 93 atoms): 25 to 363 s each on 16 vCPUs (AMD EPYC).", "r²SCAN+rVV10 single point on a slab, with a search for lower electronic states, 2 runs (72 to 93 atoms): 122 to 206 s each on 16 vCPUs (AMD EPYC).", "optB88-vdW single point on a slab, with a search for lower electronic states, 2 runs (72 to 93 atoms): 38 to 89 s each on 16 vCPUs (AMD EPYC, Intel Xeon).", "RPBE single point on a slab, with a search for lower electronic states, 2 runs (72 to 93 atoms): 29 to 49 s each on 16 vCPUs (AMD EPYC).", "rev-vdW-DF2 force constants of an adsorbate by finite differences in the DFT code, 4 runs (93 atoms): 607 to 1,760 s each on 16 vCPUs (AMD EPYC, Intel Xeon)."]}